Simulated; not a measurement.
{"formula": "Ru2AlP", "space_group": "P4/mmm", "property": "plasma frequency and Fermi velocity", "method": {"name": "r²SCAN", "program": "The DFT code and BoltzTraP2 26.3.1", "known_error": "In our tests on 28 metals, its plasma frequencies missed the measured ones by 13% in the median and were mostly too high, most of all in the magnets Fe and FeSn, at 1.7 and 2.6 times the measured."}, "notes": ["BoltzTraP2 interpolated the bands from 6336 irreducible k-points. The sums over the Fermi surface are at 300 K, without spin–orbit coupling. The plasma frequency is Drude's, unscreened. All electrons are taken to have one mean free path λ, which isn't calculated. Correlations that make electrons heavier are left out."], "caution": "The crystal's structure or ground state is in some doubt; see the notes after the results.", "values": {"plasma_frequency_eV": 5.53, "rms_fermi_velocity_1e5_m_per_s": 9.53, "resistivity_times_mean_free_path_1e-16_ohm_m2": 15.9, "lowest_plasma_frequency_eV": 4.54, "highest_plasma_frequency_eV": 5.96, "resistivity_times_mean_free_path_along_best_axis_1e-16_ohm_m2": 13.5, "resistivity_times_mean_free_path_along_worst_axis_1e-16_ohm_m2": 24.4}, "structure": {"cell": {"a": 2.924, "c": 5.952}, "sites": [["Ru", "2g", 0, 0, 0.2654], ["Al", "1c", 0.5, 0.5, 0], ["P", "1d", 0.5, 0.5, 0.5]], "relaxed_in": "r²SCAN", "starting_structure": "a calculated one from the Alexandria database"}, "ground_state": {"method": "r²SCAN", "program": "dft", "energy_above_hull_meV_per_atom": 87, "magnetic_order": "none"}, "notes_on_the_results": {"notes": ["The plasma frequency is 5.96 eV in the ab plane and 4.54 along c, with a root mean square of 5.53. On their own k-mesh, these sums have 0.16 states per eV and atom at the Fermi level.", "The resistivity times λ is 13.5 × 10⁻¹⁶ Ω m² in the ab plane and 24.4 along c, with a harmonic mean of 15.9.", "The remaining notes are on the crystal's structure and ground state.", "Another structure of this formula, one built by analogy with a form of MgRu₂P, in space group Cmcm, lies 71 meV per atom below the crystal."]}, "run_times": {"this_property": ["r²SCAN single point with band energies, 7 runs (4 atoms, 968 k-points): from 8 s (bands at 147 k-points) to 16 s (bands at 864 k-points) on 4 vCPUs (Intel Xeon), summing to 79 s.", "r²SCAN single point with band energies, 3 runs (4 atoms, 968 k-points): from 9 s (bands at 2,312 k-points) to 12 s (bands at 3,168 k-points) on 16 vCPUs (Intel Xeon), summing to 31 s.", "BoltzTraP2, band interpolation and Boltzmann transport, 4 runs (4 atoms, 4 bands): from 10 s (147 irreducible k-points) to 65 s (2,312 irreducible k-points) on 4 vCPUs (AMD EPYC), summing to 99 s.", "BoltzTraP2, band interpolation and Boltzmann transport (4 atoms, 4 bands, 6,336 irreducible k-points): 3.2 min on 32 vCPUs (AMD EPYC).", "Together these used 2.1 vCPU-hours."]}}